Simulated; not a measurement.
{"formula": "Sc3RuAl3Si2", "space_group": "P-62m", "property": "relaxed structure and formation energy", "method": {"name": "r²SCAN", "program": "dft", "known_error": "On alloys and other crystals with few anions or none in our tests, it missed measured formation enthalpies by 0.05 eV per atom and volumes by 1.5% on average. Its competing phases and elements may have used one too. Put on one zero, their energies agreed within 0.13 meV per atom in nine of ten, but about one magnetic run in fifty ended in another state."}, "notes": ["A learned potential took the relaxation's first steps, and DFT finished it. No distortion of lower symmetry was looked for, except any that an order of spins or orbitals brings, so the crystal may be unstable against one.", "The hull is built from a list of measured and predicted phases of these elements, in the same method. Most of those were relaxed by a learned potential and then loosely by DFT, which in a few left the potential's cell as it was.", "In our tests the cohesive energies of 22 transition metals missed by 0.4 eV per atom on average, and a compound carries its elements' errors in proportion.", "The states at the Fermi level are averaged over about 0.1 eV.", "Our list of phases has no other structure of this formula, so none was compared."], "structure": {"cell": {"a": 6.589, "c": 4.081}, "sites": [["Sc", "3f", 0.4233, 0, 0], ["Ru", "1a", 0, 0, 0], ["Al", "3g", 0.7629, 0, 0.5], ["Si", "2d", "1/3", "2/3", 0.5]], "relaxed_in": "r²SCAN", "before_relaxation": {"source": "a calculated one from the Alexandria database", "space_group": "P-62m", "cell": {"a": 6.619, "c": 4.074}, "sites": [["Sc", "3f", 0.4229, 0, 0], ["Ru", "1a", 0, 0, 0], ["Al", "3g", 0.7614, 0, 0.5], ["Si", "2d", "1/3", "2/3", 0.5]]}}, "values": {"formation_energy_eV_per_atom": -0.813, "energy_above_hull_meV_per_atom": 0, "cohesive_energy_eV_per_atom": 5.09, "band_gap_eV": 0.0, "states_at_fermi_level_per_eV_per_atom": 0.22, "unenhanced_sommerfeld_coefficient_mJ_per_K2_per_mol_of_atoms": 0.52, "density_g_per_cm3": 4.04, "volume_Å3_per_atom": 17.05, "magnetic_order": "none", "dimensions_of_bonding": 3, "is_polar": false, "nearest_neighbours_Å": {"Al–Si": 2.57, "Ru–Al": 2.57, "Sc–Ru": 2.79}, "neighbours": {"Sc": "1 Ru at 2.79 Å, 4 Si at 2.84 Å, 6 Al (2 at 3.03 and 4 at 3.17 Å) and 4 Sc at 3.41 Å", "Ru": "6 Al at 2.57 Å and 3 Sc at 2.79 Å", "Al": "2 Ru at 2.57 Å, 2 Si at 2.57 Å, 2 Al at 2.71 Å and 6 Sc (2 at 3.03 and 4 at 3.17 Å)", "Si": "3 Al at 2.57 Å and 6 Sc at 2.84 Å"}, "shortest_distances_of_other_pairs_Å": {"Si–Si": 3.8}, "lowest_mixture_of_other_formulas": [{"formula": "ScSi", "space_group": "Cmcm", "share_of_atoms": 0.444, "formation_energy_eV_per_atom": -0.87, "structure_is_from": "the Materials Project"}, {"formula": "RuAl2", "space_group": "Fddd", "share_of_atoms": 0.222, "formation_energy_eV_per_atom": -0.769, "structure_is_from": "the Materials Project"}, {"formula": "Sc2RuAl3", "space_group": "P6_3/mmc", "share_of_atoms": 0.222, "formation_energy_eV_per_atom": -0.698, "structure_is_from": "the Materials Project"}, {"formula": "ScAl2", "space_group": "Fd-3m", "share_of_atoms": 0.111, "formation_energy_eV_per_atom": -0.53, "structure_is_from": "the Materials Project"}], "energy_above_that_mixture_meV_per_atom": -42}, "notes_on_the_results": {"notes": ["The formation energy is relative to hcp Sc (ferromagnetic in r²SCAN, unlike the real metal; the moments lower it by about 40 meV per atom), hcp Ru, fcc Al and diamond Si.", "The relaxed crystal is itself among the listed phases, one from Alexandria.", "No lower state came from starting with parallel spins.", "It has no gap, as the valence and conduction bands overlap, by at least 0.61 eV."]}, "run_times": {"relaxation_and_ground_state": ["The learned potential PET-MAD, first guess at the structure, which DFT may not use (9 atoms): 10 s on 4 vCPUs (Intel Xeon).", "r²SCAN single point, 5 runs (9 atoms): from 9 s (243 k-points, light settings) to 24 s (243 k-points, spin-polarised, light settings) on 4 vCPUs (AMD EPYC), summing to 78 s.", "r²SCAN relaxation (9 atoms, 324 k-points, 5 steps): 18 s on 4 vCPUs (AMD EPYC).", "r²SCAN single point with band energies, 2 runs (9 atoms, 360 k-points): 13 s (bands at 8 k-points) and 28 s (bands at 134 k-points) on 4 vCPUs (AMD EPYC).", "r²SCAN single point with band energies (9 atoms, 360 k-points, bands at 409 k-points): 17 s on 16 vCPUs (AMD EPYC).", "Together these used 14 vCPU-minutes."]}}